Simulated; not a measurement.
{"formula": "Ti3GaC", "space_group": "Pmmm", "property": "orbital make-up of the electronic states", "method": {"name": "r²SCAN, with Löwdin's projections of the states", "program": "our DFT code", "known_error": "In our tests on 61 crystals, our DFT code and VASP agreed within 0.05 eV on a centre and 1 point on a share nine times in ten, but another choice of orbitals often changes a share by 10 to 60% of itself, and typically moves a centre by 0.1 eV, or by 0.3 for an early metal's d and 0.7 for a metal's p."}, "notes": ["Our DFT code projects the states on free atoms' orbitals, made orthogonal by Löwdin's method, and our own script averages over energy, so counts and shares are approximate.", "A shell's centre is the mean energy of the middle 80% of its filled states, over all its element's atoms, and its marks are the means around their 10% and 90% points. Its count includes its share of the bonds, so a formally empty shell has one too.", "Energies are from the Fermi level, and states are counted down to −17 eV. A shell may have gaps between its marks, so its centre is a mean and needn't be a level. Weight in a distant band can pull a mark far out, and the centre too.", "Densities of states are of both spins, and are converged to about 5%, except beside narrow peaks and in dips. Those at the Fermi level are averaged over about 0.1 eV, so beside a steep edge they take in its tail.", "The rest of the states lies in shells that aren't named, such as most elements' outer s, or in no orbital, as between the atoms. Most metals' empty p shells aren't projected on, so their neighbours' counts and shares take in part of that weight."], "caution": "The crystal's structure or ground state is in some doubt; see the notes after the results.", "values": {"filled_shells": {"Ti 3d": {"electrons_per_atom": 2.8, "centre_eV": -2.07, "lower_mark_eV": -5.7, "upper_mark_eV": -0.4}, "Ga 4s": {"electrons_per_atom": 1.2, "centre_eV": -6.71, "lower_mark_eV": -8.2, "upper_mark_eV": -3.6}, "Ga 4p": {"electrons_per_atom": 2.6, "centre_eV": -2.55, "lower_mark_eV": -5.8, "upper_mark_eV": -1.2}, "C 2p": {"electrons_per_atom": 3.4, "centre_eV": -3.83, "lower_mark_eV": -5.1, "upper_mark_eV": -2.4}}, "states_at_the_fermi_level_per_eV_per_atom": 0.54, "mean_states_per_eV_per_atom_in_ranges_from_the_fermi_level": {"−1.5 to 0 eV": 0.61, "−0.3 to 0 eV": 0.49, "0 to 0.3 eV": 0.67, "0 to 1.5 eV": 0.86}, "shares_at_the_fermi_level_percent": {"Ti 3d": 88, "Ga 4p": 6, "C 2p": 2, "the rest": 4}, "states_at_the_fermi_level_per_eV_per_atom_of_its_element": {"Ti 3d": 0.79, "Ga 4s": 0.009, "Ga 4p": 0.16, "C 2p": 0.05}}, "structure": {"cell": {"a": 3.058, "b": 4.094, "c": 5.736}, "sites": [["Ti", "1a", 0, 0, 0], ["Ti", "2t", 0.5, 0.5, 0.2517], ["Ga", "1c", 0, 0, 0.5], ["C", "1e", 0, 0.5, 0]], "relaxed_in": "r²SCAN", "starting_structure": "a calculated one from the Alexandria database"}, "ground_state": {"method": "r²SCAN", "program": "our DFT code", "energy_above_hull_meV_per_atom": 112, "magnetic_order": "antiferromagnetic"}, "notes_on_the_results": {"notes": ["Within 1.5 eV of the Fermi level the density of states, per eV and atom and averaged over about 0.1 eV, is highest (1.16) at +0.95 eV. Within 1.5 eV of the Fermi level it is lowest (0.48) at −0.10 eV.", "The remaining notes are on the crystal's structure and ground state.", "The crystal lies 112 meV per atom above another structure of this formula, one from OQMD in space group Cmcm.", "Only some starts reach its moments, and DFT often gives such a metal moments that the real one lacks, so this one's may not be real."]}, "run_times": {"this_property": ["Our DFT code, r²SCAN single point with density of states (10 atoms, 8×8×8 k-mesh, 15×15×15 k-mesh for the density of states, spin-polarised): 51 s on 16 vCPUs (Intel Xeon)."]}}